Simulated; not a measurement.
{"formula": "Sc6CoSe2", "space_group": "P-62m", "property": "magnetic moments under pressure", "method": {"name": "r²SCAN, from cells of slightly less and more volume with the shape and atoms relaxed, at 0 K", "program": "dft", "known_error": "In our tests of r²SCAN on three strongly magnetic metals, the net moment's fall with pressure was within 12% of the measured one in two of them, but three times too small in YFe₂, and in 29 crystals whose d ln m/d ln V was 1 or more, another meta-GGA found no magnetic order in half, and typically differed by a factor of two in the rest."}, "notes": ["The remaining notes are on the crystal's structure and ground state.", "r²SCAN can give a metal moments that are too large, or that the real one lacks, and can choose the wrong order."], "caution": "The crystal's structure or ground state is in some doubt; see the notes after the results.", "values": {"log_moment_slope_with_log_volume": 2.88, "hydrostatic_bulk_modulus_GPa": 78.0}, "structure": {"cell": {"a": 7.427, "c": 3.695}, "sites": [["Sc", "3f", 0.4005, 0, 0], ["Sc", "3g", 0.7581, 0, 0.5], ["Co", "1a", 0, 0, 0], ["Se", "2d", "1/3", "2/3", 0.5]], "relaxed_in": "r²SCAN", "starting_structure": "a calculated one from the Open Quantum Materials Database"}, "ground_state": {"method": "r²SCAN", "program": "dft", "energy_above_hull_meV_per_atom": 61, "magnetic_order": "antiferromagnetic"}, "notes_on_the_results": {"notes": ["With 2% less and more volume (steps of 0.02 in ln V), and the shape and atoms relaxed, in the same magnetic order, the pressure changes by +1.62 and −1.50 GPa, which is a bulk modulus of 78.0 GPa. Each 1% of volume changes a by 0.30% and c by 0.39%.", "The integral of the spin density's size, which is 0.34 μB per atom, changes by −6.17% when squeezed and by +5.34% when stretched, so d ln m/d ln V is 2.88.", "The remaining notes are on the crystal's structure and ground state.", "In its magnetic order, a distortion shifts atoms by up to 0.08 Å, which is averaged out in the structure that is given."]}, "run_times": {"this_property": ["r²SCAN relaxation in a fixed cell, 5 runs (36 atoms, 196 k-points, spin-polarised): from 4.0 min (1 step) to 13 min (5 steps) on 16 vCPUs (Intel Xeon), summing to 40 min."]}}